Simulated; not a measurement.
{"subject": "Segregation of Si in place of Ni to the Σ7 (321)[-111] symmetric tilt boundary of NiAl (CsCl type)", "series": ["Guests in place of Ni at the Σ7 (321)[-111] symmetric tilt boundary of NiAl (CsCl type), in which the guest changes", "Si in place of Ni at the grain boundaries of NiAl (CsCl type), in which the boundary changes"], "method": "Plane-wave PAW r²SCAN, at a cutoff of 480 eV, with no spin–orbit coupling, zero-point energy or entropy. The periodic cell has 204 sites and one guest for every 0.92 nm² of the boundary, 9.1 Å from its images. Its size is fixed, and its second boundary, whose atoms are held, is 13.2 Å away. The learned potential PET-MAD proposed forms at the boundary from 58 starts. r²SCAN relaxed 7 of those forms, mostly the likeliest to be lowest. The perfect crystal, in a cell of 128 sites, was searched likewise. Throughout, the perfect crystal included, the guest replaces one Ni atom. It may prefer another sort of site, which isn't compared here. A guest beside a vacancy wasn't tried, and a large one may lie lower there. Relaxations ran to 0.015 eV/Å, looser than the program's default, on 4 k-points with a Gaussian smearing of 0.25 eV. Each energy is a single point on 24 k-points, at a smearing of 0.15 eV, with a search for lower electronic states, extrapolated to no smearing. In those the program solves a few k-points and interpolates to the rest, which isn't its default, and the search's trials take a coarser mesh. The other cells' meshes are about as dense. The other methods are such single points on r²SCAN's lowest structures, scaled to their own volume of NiAl: PBEsol (360 eV, lengths × 0.9993) and RPBE (360 eV, lengths × 1.0186). Neighbours are an element's atoms up to 1.25 times as far as its nearest. A Bader charge is left out where the program warned that the basins are ill-defined. A segregation energy is a form's energy less that of the guest's lowest form in the perfect crystal, so a negative one means that the boundary binds it. Whether the guest would dissolve or precipitate isn't tested.", "known_errors": "In our tests on 6 cases in conducting compounds, twice the area moved the lowest segregation energy by 0.03 eV on average (3% of the mean size, and at most 0.05 eV), and the change in the work of separation by 0.02 eV on average (2% of the mean size, and at most 0.03 eV). Harder searches on other potentials found a form over 0.05 eV lower, in the bulk or at the boundary, in 1 of 20 random cases, and on the faces in 1 of 20. The wider cells were of NiAl, RuAl and TiN, the searches were in those, ZrN and TaN, and neither had a silicide or an antisite.", "lab_check": "Too few measurements could be compared to pass or fail our segregation energies in conducting compounds. Against the only one, a loosely measured free energy in NiAl, r²SCAN bound the guest too strongly, by 438% of the measured size.", "clean_boundary": {"method": "r²SCAN", "crystal": "CsCl type", "sigma": 7, "disorientation_deg": 38.21, "energy_J_m2": 1.101, "excess_volume_A": 0.23, "work_of_separation_J_m2": 3.0, "roomiest_hole_radius_A": 1.91, "roomiest_hole_radius_in_the_bulk_A": 1.6, "repeat_in_coincidence_cells": 1, "found_by": "A search of 787 trials on interatomic potentials, ranked by the learned PET-MAD, varied the grains' slide, the boundary's number of atoms and its repeat, at the crystal's composition. r²SCAN relaxed the lowest candidates, and this is the lowest of those that ended soundly, or the simplest that ties with it."}, "in_the_perfect_crystal": [{"form": "in place of Ni", "r²SCAN": {"site_without_the_guest": {"neighbours": "8 Al at a mean 2.48 Å and 6 Ni at a mean 2.86 Å", "Voronoi_volume_A3": 11.7}, "guest_to_neighbours_A": {"Al": [2.57, 2.57, 2.57, 2.57, 2.57, 2.57, 2.57, 2.57], "Ni": [2.82, 2.82, 2.82, 2.83, 2.83, 2.83]}, "guest_Voronoi_volume_A3": 12.6, "largest_move_of_the_host_A": 0.1, "guest_Bader_charge_e": -1.78}}], "at_the_boundary": [{"form": "in place of Ni, 1.4 Å from the plane (the roomiest site)", "such_places_per_nm2": 3.26, "r²SCAN": {"site_without_the_guest": {"neighbours": "7 Al at a mean 2.55 Å and 5 Ni at a mean 2.90 Å", "Voronoi_volume_A3": 13.3}, "guest_off_that_site_A": 0.56, "guest_to_neighbours_A": {"Ni": [2.34, 2.38, 2.41, 2.79], "Al": [2.46, 2.47, 2.55, 2.6, 2.92, 3.06]}, "guest_Voronoi_volume_A3": 13.6, "largest_move_of_the_host_A": 0.38, "guest_Bader_charge_e": -1.13, "segregation_energy_eV": -1.33}}, {"form": "in place of Ni, 2.1 Å from the plane", "such_places_per_nm2": 3.26, "r²SCAN": {"site_without_the_guest": {"neighbours": "7 Al at a mean 2.48 Å and 6 Ni at a mean 2.78 Å", "Voronoi_volume_A3": 11.9}, "guest_off_that_site_A": 0.53, "guest_to_neighbours_A": {"Ni": [2.26, 2.36, 2.48], "Al": [2.48, 2.57, 2.57, 2.67, 2.71, 2.79, 2.95, 2.95]}, "guest_Voronoi_volume_A3": 12.7, "largest_move_of_the_host_A": 0.58, "guest_Bader_charge_e": -1.14, "segregation_energy_eV": -0.83}}, {"form": "off its site, 2.1 Å from the plane, with one Ni site left empty 1.6 Å away", "such_places_per_nm2": 3.26, "r²SCAN": {"site_without_the_guest": {"neighbours": "8 Al at a mean 2.49 Å and 6 Ni at a mean 2.87 Å", "Voronoi_volume_A3": 11.8}, "guest_off_that_site_A": 1.57, "guest_to_neighbours_A": {"Ni": [2.28, 2.29, 2.32, 2.42], "Al": [2.4, 2.49, 2.5, 2.66]}, "guest_Voronoi_volume_A3": 12.8, "largest_move_of_the_host_A": 1.38, "guest_Bader_charge_e": -0.77, "segregation_energy_eV": -0.72}}, {"form": "in place of Ni, 0.5 Å from the plane", "such_places_per_nm2": 3.26, "r²SCAN": {"site_without_the_guest": {"neighbours": "7 Al at a mean 2.48 Å and 6 Ni at a mean 2.80 Å", "Voronoi_volume_A3": 12.1}, "guest_off_that_site_A": 0.42, "guest_to_neighbours_A": {"Ni": [2.32, 2.4, 2.47], "Al": [2.47, 2.51, 2.67, 2.68, 2.72, 2.74, 2.84]}, "guest_Voronoi_volume_A3": 12.8, "largest_move_of_the_host_A": 0.71, "guest_Bader_charge_e": -1.09, "segregation_energy_eV": -0.69}}, {"form": "off its site, 0.6 Å from the plane, with one Ni site (the tightest) left empty 1.9 Å away", "such_places_per_nm2": 3.26, "r²SCAN": {"site_without_the_guest": {"neighbours": "7 Al at a mean 2.41 Å and 5 Ni at a mean 2.71 Å", "Voronoi_volume_A3": 11.2}, "guest_off_that_site_A": 1.95, "guest_to_neighbours_A": {"Ni": [2.18, 2.24, 2.38, 2.46], "Al": [2.35, 2.42, 2.56, 2.57]}, "guest_Voronoi_volume_A3": 12.5, "largest_move_of_the_host_A": 1.24, "guest_Bader_charge_e": -0.87, "segregation_energy_eV": -0.56}}, {"form": "in place of Ni, 0.6 Å from the plane", "such_places_per_nm2": 3.26, "r²SCAN": {"site_without_the_guest": {"neighbours": "7 Al at a mean 2.45 Å and 6 Ni at a mean 2.81 Å", "Voronoi_volume_A3": 11.9}, "guest_to_neighbours_A": {"Ni": [2.33, 2.41, 2.58, 2.68, 2.9], "Al": [2.49, 2.54, 2.56, 2.59, 2.6, 2.61, 2.81]}, "guest_Voronoi_volume_A3": 12.1, "largest_move_of_the_host_A": 0.58, "segregation_energy_eV": -0.5}}], "lowest_form": {"segregation_energy_eV": {"r²SCAN": -1.33, "PBEsol": -1.28, "RPBE": -1.2}, "agreement": "The methods agree on the sign. In r²SCAN, PBEsol and RPBE the boundary binds the guest. They span 0.13 eV, or 10% of the largest."}, "cohesion": {"method": "The cell is parted at the weakest cut that was found for the clean boundary (others may be as weak) by 13 Å of vacuum, with a dipole correction, and relaxed. The change in the work of separation is the guest's energy on the faces less that in its lowest form at the boundary (Rice and Wang's measure), so a positive one strengthens it and a negative one embrittles it. This is ideal brittle parting, with no plasticity, and it matters only as far as the guest gathers there. r²SCAN relaxed 4 of the potential's forms on the faces.", "lab_check": "Too few measurements could be compared to pass or fail our changes to cohesion in conducting compounds. r²SCAN had the right sign for 0 of 2 guests that mechanical tests find to strengthen NiAl's boundaries, or for 2 of 2 with the guest left where the cut finds it. No other compound was checked.", "with_the_guest_in_its_lowest_form_on_or_just_under_either_face": {"form": "in place of Ni, 0.2 Å beyond the outermost plane of a face that ends in Al and Ni", "r²SCAN": {"site_without_the_guest": {"neighbours": "5 Al at a mean 2.41 Å and 3 Ni at a mean 2.73 Å"}, "guest_off_that_site_A": 0.42, "guest_to_neighbours_A": {"Al": [2.47, 2.6, 2.61, 2.68, 2.69], "Ni": [2.54, 2.74]}, "largest_move_of_the_host_A": 0.26, "guest_Bader_charge_e": -1.39, "change_in_work_function_eV": -0.02, "segregation_energy_eV": -1.87}, "change_in_work_of_separation_eV_per_guest": {"r²SCAN": -0.54, "PBEsol": -0.45, "RPBE": -0.41}, "at_this_coverage": {"r²SCAN": {"J_m2": -0.09, "percent_of_the_clean_work": -3.1}}, "agreement": "The methods agree on the sign. In r²SCAN, PBEsol and RPBE it lowers the work of separation of the boundary. They span 0.13 eV, or 24% of the largest."}, "with_the_guest_left_where_that_cut_finds_it": {"form": "0.2 Å beyond the outermost plane of a face that ends in Al and Ni, with one Ni site left empty 1.8 Å away", "r²SCAN": {"site_without_the_guest": {"neighbours": "7 Al at a mean 2.49 Å and 5 Ni at a mean 2.85 Å", "Voronoi_volume_A3": 14.0}, "guest_off_that_site_A": 1.8, "guest_to_neighbours_A": {"Ni": [2.26, 2.3], "Al": [2.5, 2.58, 2.61]}, "largest_move_of_the_host_A": 0.16, "guest_Bader_charge_e": -0.78, "change_in_work_function_eV": 0.01, "segregation_energy_eV": -1.86}, "change_in_work_of_separation_eV_per_guest": {"r²SCAN": -0.53, "PBEsol": -0.44, "RPBE": -0.42}, "at_this_coverage": {"r²SCAN": {"J_m2": -0.09, "percent_of_the_clean_work": -3.1}}, "agreement": "The methods agree on the sign. In r²SCAN, PBEsol and RPBE it lowers the work of this parting, which isn't the easiest. They span 0.11 eV, or 21% of the largest."}}, "structure": {"about": "The lowest form at the boundary, relaxed in r²SCAN, in Å, from the guest outwards. The boundary is normal to z.", "cell": [[8.267, -6.186, 0.0], [6.614, 6.186, 0.0], [0.0, 0.0, 26.488]], "atoms": "Si 0.00 0.00 0.00; Ni -0.19 1.77 1.51; Ni 1.26 -1.98 0.37; Ni 1.27 1.94 -0.64; Al -1.22 2.03 -0.69; Al 0.70 -0.52 2.31; Al -1.23 -2.21 0.37; Al 2.33 -0.25 -1.13; Ni -1.79 -0.47 2.09; Al -2.71 -0.26 -1.04; Al 0.47 -2.30 -1.96; Al 0.41 1.53 -2.81; Al 2.29 1.79 1.52; Al -2.68 1.81 1.50; Al -1.17 -0.63 -3.47; Ni -2.03 -2.45 -2.03; Ni 1.36 -0.65 -3.52; Ni 3.15 -0.50 2.14; Ni -2.14 1.57 -2.81; Al 0.50 4.01 0.38; Al -0.99 1.28 3.72; Al -0.92 -2.67 3.02; Ni -0.33 -4.13 -0.66; Ni -3.64 2.02 -0.65; Ni 1.50 1.29 3.72; Ni -3.60 -2.19 0.37; Ni 2.84 1.58 -2.80; Ni 1.63 -2.67 2.95; Ni -0.33 3.80 -1.97; Ni 2.96 -2.41 -2.00; Al 3.79 1.96 -0.65; Al 3.76 -2.17 0.40; Ni -1.94 4.00 0.43; Ni -0.14 -0.93 4.52; Al 0.63 -4.37 1.49; Al 0.74 3.52 3.01; Al 2.13 -4.16 -0.63; Al -4.31 -0.48 1.96; Al 2.12 3.88 -1.91; Ni 4.82 -0.16 -0.36; Ni -1.69 3.54 2.95; Ni -3.60 -0.66 -3.48; Ni -0.39 -2.84 -4.23; Al 2.37 -0.91 4.48; Ni -0.42 1.11 -5.02; Ni -5.13 -0.17 -0.51; Ni -3.34 -2.62 2.93; Al 3.80 -0.63 -3.48; Ni -3.49 1.23 3.66; Al -2.84 3.95 -1.88; Al -2.61 -0.90 4.45; Ni 4.77 1.81 1.50; Al -4.56 1.49 -2.74; Ni 1.19 -4.63 -2.78; Al -1.20 3.34 -4.25; Al 2.11 -2.87 -4.26; Ni 1.29 3.38 -4.22; Al 3.97 1.29 3.70; Al 2.09 1.13 -5.06; Ni -5.13 1.79 1.49; Al 4.05 -2.69 3.01; Al -2.86 -2.86 -4.28; Al 0.47 -1.08 -5.78; Al -2.88 1.12 -5.05; Al 5.60 -0.48 2.01; Ni -0.19 5.68 2.07; Ni -0.14 3.07 5.24; Al 0.68 0.86 6.00; Al 0.70 -3.14 5.21; Ni -0.18 -4.94 3.66; Al 5.37 1.47 -2.75; Ni -2.00 -1.10 -5.80; Ni -1.82 0.85 5.97; Ni -1.80 -3.11 5.25; Al 2.35 3.08 5.21; Ni -3.67 3.35 -4.19; Al -2.61 3.06 5.20; Ni 2.95 -1.10 -5.78; Ni 4.85 -0.91 4.42; Ni -5.07 -0.90 4.40; Ni 3.16 0.87 5.97; Ni 4.57 1.11 -5.01; Ni 3.16 -3.13 5.24; Al -0.95 5.28 4.43; Al -0.99 -1.35 6.78; Al -6.12 -0.62 -3.42; Ni 1.50 -1.36 6.75; Al -5.95 1.26 3.68; Al 0.44 -5.07 -5.04; Al 0.45 2.88 -6.54; Al 7.18 -0.23 -0.97; Ni 6.33 -0.66 -3.49; Al -4.48 -1.08 -5.77; Al -4.29 0.85 5.97; Ni -5.36 1.11 -4.99; Ni -2.02 2.89 -6.54; Al -1.20 -3.31 -6.55; Ni 1.28 -3.30 -6.54; Al -1.19 0.68 -7.31; Ni 1.29 0.69 -7.33; Ni -0.34 5.09 -5.78; Ni -3.47 -1.35 6.75; Ni 2.94 2.89 -6.55; Al 3.98 -1.35 6.74; Al 5.44 -1.09 -5.76; Al -1.00 2.62 7.52; Ni 1.47 2.65 7.50; Ni 1.50 -5.34 5.95; Ni -0.36 -1.53 -8.04; Ni -3.66 0.68 -7.32; Al 3.76 -3.31 -6.53; Al 3.77 0.68 -7.30; Al 5.64 0.85 5.97; Ni -0.12 0.43 8.29; Ni -0.18 -3.56 7.50; Al 0.68 4.84 6.74; Ni -1.81 4.83 6.73; Al 2.11 -1.52 -8.07; Al 2.35 0.42 8.23; Al 2.30 -3.57 7.52; Al -2.62 0.42 8.23; Ni -3.49 2.63 7.48; Al -2.85 -1.52 -8.08; Al -2.66 -3.56 7.52; Ni -0.40 2.44 -8.86; Al 0.66 -1.79 9.03; Ni 4.60 -1.53 -8.03; Al -1.20 4.66 -8.07; Al 2.10 2.44 -8.84; Ni -1.82 -1.83 9.08; Al -6.14 0.68 -7.30; Ni 4.84 0.43 8.27; Al -2.86 2.44 -8.83; Al 0.44 -3.75 -8.84; Al 0.50 0.26 -9.59; Ni 6.26 0.68 -7.31; Ni -5.08 0.42 8.27; Ni -5.32 -1.53 -8.03; Ni 3.14 -1.83 9.06; Ni -1.97 0.30 -9.62; Ni -2.05 -3.75 -8.87; Ni 2.91 -3.75 -8.86; Ni -0.17 4.36 9.07; Al 0.69 -5.78 8.22; Ni 3.00 0.30 -9.62; Al 0.61 2.16 9.85; Al -4.30 -1.79 9.03; Ni -1.91 2.20 9.79; Al -2.65 4.39 9.02; Ni 3.05 2.19 9.79; Al -1.24 -1.98 -10.25; Al -0.96 0.04 10.51; Ni 1.20 -2.02 -10.32; Al -4.46 0.26 -9.59; Ni 1.58 -0.01 10.47; Ni 1.40 -4.00 9.79; Al -1.04 -4.03 9.85; Al -4.35 2.16 9.84; Ni -3.38 -0.01 10.47; Al 5.46 0.26 -9.59; Al 3.73 -1.98 -10.25; Al 0.42 4.21 -10.25; Ni -3.76 -2.02 -10.32; Al 4.00 0.04 10.50; Ni -2.10 4.17 -10.32; Ni 1.34 2.05 -11.19; Ni -0.23 -2.26 11.28; Al -1.13 2.01 -11.30; Ni -0.33 -0.30 -11.76; Al 2.26 -2.36 11.35; Ni -6.93 0.29 -9.61; Al -2.70 -2.36 11.36; Ni -0.31 -4.14 -11.19; Ni -3.62 2.05 -11.19; Al 2.15 -0.26 -11.76; Al -1.05 3.82 11.35; Ni 1.43 3.92 11.28; Al -5.92 0.04 10.50; Al -2.81 -0.26 -11.76; Al 3.83 2.01 -11.30; Al 2.17 -4.18 -11.30; Ni 6.54 -0.02 10.46; Ni 4.74 -2.26 11.28; Al 2.18 1.78 12.28; Al 0.62 -0.44 12.58; Ni 4.63 -0.30 -11.76; Al -2.78 1.78 12.28; Ni -1.87 -0.48 12.59; Ni -0.39 1.72 12.73; Ni -5.29 -0.30 -11.76; Ni 3.09 -0.48 12.59; Al 0.53 -4.40 12.28; Ni 1.37 -2.45 -12.83; Al -1.06 -2.48 -12.87; Al -4.34 -0.44 12.58; Al 0.59 3.71 -12.87; Ni -1.93 3.74 -12.83; Ni -3.59 -2.45 -12.83; Ni 4.57 1.72 12.73; Al 3.90 -2.48 -12.87; Al 7.11 -0.26 -11.76; Al 5.58 -0.44 12.58; Ni -0.22 5.70 12.59; Ni -5.35 1.72 12.73"}, "run_times": ["relaxations with the learned potential PET-MAD, which propose the guest's sites, 3 runs (128 to 204 atoms): 78 to 347 s each on 16 vCPUs (AMD EPYC).", "r²SCAN relaxation, 2 runs (128 atoms): 86 to 117 s each on 8 vCPUs (AMD EPYC).", "r²SCAN single point, with a search for lower electronic states, in the DFT code, 3 runs (128 to 204 atoms): 30 to 73 s each on one H200.", "r²SCAN single point, with a search for lower electronic states, in the DFT code, 7 runs (128 to 204 atoms): 261 to 1,007 s each on 16 vCPUs (AMD EPYC).", "PBEsol stresses of the perfect crystal, for its lattice, in the DFT code (2 atoms): 5 s on 16 vCPUs (AMD EPYC).", "PBEsol single point, with a search for lower electronic states, in the DFT code, 3 runs (128 to 204 atoms): 20 to 28 s each on one H200.", "PBEsol single point, with a search for lower electronic states, in the DFT code, 4 runs (128 to 204 atoms): 56 to 1,169 s each on 16 vCPUs (AMD EPYC, Intel Xeon).", "RPBE stresses of the perfect crystal, for its lattice, in the DFT code (2 atoms): 7 s on 16 vCPUs (AMD EPYC).", "RPBE single point, with a search for lower electronic states, in the DFT code, 3 runs (128 to 204 atoms): 21 to 34 s each on one H200.", "RPBE single point, with a search for lower electronic states, in the DFT code, 4 runs (128 to 204 atoms): 88 to 622 s each on 16 vCPUs (AMD EPYC, Intel Xeon).", "r²SCAN relaxation, 2 runs (204 atoms): 14 s each on one H200.", "r²SCAN relaxation, 19 runs (204 atoms): 111 to 992 s each on 16 vCPUs (AMD EPYC, Intel Xeon).", "r²SCAN single point, with a search for lower electronic states, in the DFT code, 2 runs (204 atoms): 1,237 to 2,443 s each on 32 vCPUs (Intel Xeon)."]}